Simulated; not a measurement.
{"formula": "MgSO4·H2O", "space_group": "C2/c", "property": "effective masses", "method": {"name": "r²SCAN without spin–orbit coupling or phonons, as the bare bands' conductivity masses, averaged over each edge's carriers at 300 K", "program": "The DFT code and BoltzTraP2 26.3.1", "known_error": "We have no test on bands as narrow as its holes', whose masses depend strongly on the functional, and whose real carriers often hop as small polarons, while in our tests the electrons' masses of 12 semiconductors were 8% off HSE06's."}, "notes": ["A carrier's mass is the harmonic mean over directions.", "The distance to the next band is the least at one k-point, among the states within 0.1 eV of the edge.", "The remaining notes are on the crystal's structure and ground state.", "The gap in r²SCAN is typically 20 to 30% too narrow, by our tests."], "structure": {"cell": {"a": 6.783, "b": 7.775, "c": 7.507, "beta": 116.09}, "sites": [["Mg", "4c", 0.25, 0.25, 0], ["H", "8f", 0.0875, 0.0439, 0.7057], ["S", "4e", 0, 0.4113, 0.25], ["O", "4e", 0, 0.8812, 0.25], ["O", "8f", 0.0259, 0.3037, 0.1013], ["O", "8f", 0.1972, 0.477, 0.8466]], "relaxed_in": "r²SCAN", "starting_structure": "a measured one from the Crystallography Open Database"}, "values": {"electron_mass_mₑ": 0.51, "electron_masses_by_direction_mₑ": {"at 7° from a": 0.48, "along b": 0.53, "at 7° from the normal to the ab plane": 0.54}, "electron_density_of_states_mass_mₑ": 0.51, "effective_density_of_conduction_states_at_300_K_per_cm3": 9.1e+18, "conduction_bottom_at": "Γ", "distance_to_the_next_conduction_band_eV": 2.55, "hole_mass_mₑ": 6.6, "hole_masses_by_direction_mₑ": {"at 4° from [10−1]": 4.4, "along b": 6.8, "at 2° from [101]": 13}, "hole_density_of_states_mass_mₑ": 6.1, "effective_density_of_valence_states_at_300_K_per_cm3": 3.8e+20, "valence_top_at": "Γ", "distance_to_the_next_valence_band_eV": 0.01}, "ground_state": {"method": "r²SCAN", "program": "dft", "energy_above_hull_meV_per_atom": 0, "magnetic_order": "none"}, "run_times": {"this_property": ["r²SCAN single point with band energies, 5 runs (18 atoms, 63 k-points): from 8 s (bands at 89 k-points) to 14 s (bands at 320 k-points) on 16 vCPUs (AMD EPYC), summing to 51 s.", "BoltzTraP2, band interpolation and Boltzmann transport (18 atoms, 5 bands, 509 irreducible k-points): 6 s on 4 vCPUs (AMD EPYC).", "Together these used 14 vCPU-minutes."]}}